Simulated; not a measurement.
{"formula": "Te", "space_group": "P3_121", "property": "relaxed structure and ground state", "method": {"name": "AM05", "program": "VASP 6.6.1", "in_general": "The crystal is relaxed with density functional theory in VASP, a plane-wave PAW code, using AM05, a GGA functional, with spin. DFT starts from a learned potential's guess (PET-MAD or PET-OMat) where that lies near the starting structure, and from the starting structure too where the guess goes far. A few collinear magnetic orders are tried wherever a moment survives, and the relaxation keeps the starting symmetry unless such an order lowers it. All this is at 0 K, for perfectly ordered crystals, without zero-point energy, spin–orbit coupling, a Hubbard U or long-range dispersion forces. VASP gives the energies, forces and stresses, and our own optimiser moves the atoms and the cell, with the stress corrected for the finite cutoff."}, "structure": {"cell": {"a": 4.357, "c": 5.94}, "sites": [["Te", "3a", 0.2803, 0, "1/3"]], "relaxed_in": "AM05", "starting_structure": "a measured one from the Crystallography Open Database", "before_relaxation": {"space_group": "P3_121", "cell": {"a": 4.457, "c": 5.929}, "sites": [["Te", "3a", 0.2633, 0, "1/3"]]}}, "values": {"volume_Å3_per_atom": 32.55, "density_g_per_cm3": 6.51, "formation_energy_eV_per_atom": 0.0, "band_gap_eV": 0.0, "magnetic_order": "none"}, "measured": ["Measured at an unlisted temperature: a = 4.457 Å and c = 5.929 Å (Cherin and Unger, Acta Crystallographica 23, 670, 1967; COD 2310839). The relaxed volume is 4.3% smaller. In the measured cell, the relaxed fractional coordinates put every atom within 0.08 Å of its measured place."], "notes_on_the_results": {"notes": ["Relaxed Te: space group P3_121, 3 atoms in the primitive cell, 32.55 Å³ per atom, 6.51 g/cm³", "Neighbours: Te has 6 Te (2 at 2.90 and 4 at 3.38 Å, the nearest two 102° apart).", "The strongest bonds, judged by their lengths, form chains, and the shortest contact between those is Te–Te at 3.38 Å.", "Formation energy: 0.000 eV per atom, from trigonal Te (space group P3_121).", "Magnetism: no moments survive from a start with parallel spins.", "Band gap (AM05): none, or under 0.05 eV, as the valence and conduction bands touch or nearly do. They are at most 0.03 eV apart, and the search goes no further. The density of states at the Fermi level, averaged over about 0.1 eV, is under 0.02 per eV per atom."]}, "run_times": {"this_calculation": ["VASP, AM05 single point (3 atoms, 48 k-points, spin-polarised, light settings): 9 s on 16 vCPUs (AMD EPYC).", "The learned potential PET-OMat, finite-difference Hessian to precondition DFT's relaxation, 2 runs (3 atoms): 8 to 15 s each on 4 vCPUs (AMD EPYC).", "VASP, AM05 relaxation, 2 runs (3 atoms, 5 steps): 50 s (100 k-points) and 53 s (240 k-points) on 16 vCPUs.", "VASP, AM05 single point with band energies (3 atoms, 240 k-points, bands at 662 k-points): 39 s on 16 vCPUs (AMD EPYC).", "Together these used 42 vCPU-minutes."]}}